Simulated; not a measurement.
{"reaction": "[NbO(OH)₄(H₂O)]⁻ + C₂H₂O₄ ⇌ [NbO(C₂O₄)(OH)₂(H₂O)]⁻ + 2 H₂O", "what": "Exchange of hydroxide, oxide or water for C₂H₂O₄, to give Nb(V) with 1 × oxalate, at a net charge of −1", "ligand": {"name": "oxalate", "as_a_neutral_molecule": "C₂H₂O₄", "SMILES_without_its_movable_protons,_and_with_its_donors_numbered": "[O-:1]C(=[O:2])C([O-:3])=[O:4]"}, "about": "An equilibrium in water at 25 °C and infinite dilution, of the sort that decides what wet etches, cleans and polishes dissolve and keep in solution. A complex here has one central atom, and is given in its lowest form found, with whatever number of bound waters that has. Ions and ligands are crossed to fill series, so many of these species would really precipitate, polymerise or react further, or form too slowly to be seen, and none of that is considered.", "series": ["Exchange of hydroxide, oxide or water for C₂H₂O₄, to give M(V) with 1 × oxalate, at a net charge of −1", "Exchange of hydroxide, oxide or water for L, with a charge of 0, to give Nb(V) with 1 × L, at a net charge of −1", "Exchange of hydroxide, oxide or water for C₂H₂O₄, to give Nb(V) with n × oxalate, at a net charge of −1", "Exchange of hydroxide, oxide or water for C₂H₂O₄, to give Nb(V) with 1 × oxalate, at a net charge of q"], "method": {"solvent": "There are two models of the water, both inside a continuum. The fuller one gives each solute 12 explicit outer waters, beyond any that are bound to its centre. The other has no outer waters. The continuum has no hydrogen bonds, and hydrates small or highly charged ions too weakly, so without outer waters a reaction that neutralises charge is often too favourable by many powers of ten.", "structures": "The learned potential OrbMol-v2, with a cheap continuum and corrections from DFT, searched the number of bound waters, the donors, the protons' places, the shape and the conformation. The lowest forms were then relaxed in B3LYP-D4 by PySCF, in C-PCM water with SMD's radii, with def2-SVP on H to F, def2-TZVP on heavier atoms (less the main groups' f functions), and diffuse functions on N, chalcogens and halogens. They were ranked by their free energy in ωB97M-V, the main method, less 8 kJ/mol for each bound water, which is our estimate of its gain from outer waters. The lowest was given outer waters, as were any close second and any likely form with one or two more bound waters, which may last only among outer ones. The lowest of those was then taken, by that method and the potential's vibrations, or by DFT's own where those were in doubt. It's used in every method. The model with no outer waters uses the form from which that cluster was begun, which needn't be its own lowest. Except under its clusters, a species is described below as it is with no outer waters.", "outer_waters": "The learned potential searched about 250 arrangements of the outer waters on that form, and B3LYP-D4 relaxed the whole of the likeliest cluster in which the solute keeps its protons and ligands. Its vibrations are from one-sided differences of DFT's forces, less the potential's estimate of their anharmonic error. A solute X has the chemical potential of X(H₂O)₁₂, less that of (H₂O)₁₂ at a twelfth of the liquid's concentration. One minimum so stands for the liquid's many arrangements. Bound waters may come off as it relaxes, which leaves more than 12 outer ones, and those further ones are subtracted at water's own chemical potential. The solute's conformation isn't searched again among the waters, so it may keep an inner hydrogen bond that they would really open. A free ligand, or an ion with only water's ligands, usually has the mean of two or three independent searches. Any CCSD(T) value with outer waters is ωB97M-V's, plus what CCSD(T) changes in the reaction without them, in which each proton is for this counted as H₃O⁺ less H₂O. There is none if a species has another form among the waters.", "free_energies": "All methods share the terms for nuclear motion: a rigid rotor with B3LYP-D4's unscaled harmonic vibrations, from differences of its forces, with Grimme's free-rotor entropy for modes under about 100 cm⁻¹. Small imaginary wavenumbers, which waters' nearly free turns often give, count as real. The terms include the spin's multiplicity and the symmetry number, which for a complex and its clusters is that of its donors on the nearest ideal polyhedron, halved if it's chiral and its ligand isn't. A linear complex has the whole molecule's, if that is larger. Other forms, conformers and orbital degeneracy aren't counted. Solutes are at 1 mol/L, and water is the pure liquid.", "stand_ins": "So it searched again, with a closed-shell element standing in for the centre, for the forms and outer waters of [NbO(OH)₄(H₂O)]⁻, and for the forms and outer waters of [NbO(C₂O₄)(OH)₂(H₂O)]⁻. DFT relaxed both results with the real element, and the second was taken if it was clearly lower or a new form.", "energies": "Final energies are single points by PySCF, in the def2-TZVPD basis with density fitting, in SMD's continuum of water at 25 °C, with SMD18's radii for Br and I and at least 2 Å for each metal. Elements past Kr have def2's scalar-relativistic core potentials, and there is no other relativity, no spin–orbit coupling and no counterpoise correction. The second continuum is C-PCM, with 1.2 times the van der Waals radii (1.32 Å for H, and at least 2.4 Å for metals) and no surface tensions. The values in a vacuum are on the same structures. There most ions with two or more negative charges don't bind their last electrons, which only the basis holds in. CCSD(T) is a composite estimate of its basis limit in a vacuum, with ωB97M-V's solvation energy added: Hartree–Fock in quadruple zeta, MP2's correlation extrapolated from triple and quadruple zeta (both by PySCF), and Psi4's DLPNO-CCSD(T) less its local MP2 in triple zeta, with its normal cut-offs, but for a tight one on pairs and looser ones on triples. The bases are jun-cc-pV(n+d)Z for H, B to F and Al to Cl, cc-pwCVnZ for the d block, and aug-cc-pwCVnZ less its highest diffuse shell for the heavier p block, with core potentials from Cu on. The d block's outer cores and the heavier p block's d shells are correlated, and other cores are frozen. On 14 small reactions of ours, the local approximation was 0.014 eV (0.6% of their mean size) from canonical CCSD(T) on average, and at most 0.04 eV (3%), and bound every complex a little too weakly. The local approximation can err more for a metal's oxo ions than for other species. On seven such reactions it was within 0.04 eV of canonical CCSD(T) for four, and off by 1.0, 2.2 and 2.3 powers of ten for the rest, the last being for HMnO₄'s pKa with no outer waters, which it puts at −2.0 against the canonical −4.3 (about 50% off).", "water": "With outer waters, a water molecule's chemical potential is the step from (H₂O)₁₂ to (H₂O)₁₃, by the means of about 16 searches of each. Without them, it's that of one molecule in the continuum, at 55.34 mol/L.", "properties": "Charges, spins and Wiberg's bond orders are of ωB97M-V's orbitals in SMD, in intrinsic atomic orbitals that are built on the free atoms' Hartree–Fock orbitals. The frontier levels are that calculation's too, where the lowest empty one is often a diffuse state, and the dipole is about the centre of mass.", "tests": "Of 464 species that were searched again with twice the starts, 13 came out over 14 kJ/mol lower with outer waters, which is 2.5 powers of ten in a constant, and 13 as much higher. The largest fall was 25 kJ/mol. Of 925 searches of outer waters on ions that had several, 1 ended over 25 kJ/mol above their middle one, or the lower of two. Such a stray is left out, but wouldn't be noticed in a complex with a ligand, which nearly always has only one. In 189 reactions with no outer waters, ωB97M-V/def2-QZVPPD was 2.9 kJ/mol from the main method on average (4.2% of their free energies' mean size). In 189 reactions with no outer waters, ωB97M-V by Psi4 was 0.9 kJ/mol from the main method on average (1.3% of their free energies' mean size).", "runs": "The runs below include those on rival forms, whose warnings needn't apply to the forms that are used."}, "results": [{"model": "with 12 outer waters", "equation": "[NbO(OH)₄(H₂O)]⁻ + C₂H₂O₄ ⇌ [NbO(C₂O₄)(OH)₂(H₂O)]⁻ + 2 H₂O", "known_error": "We found too few measured constants of this sort to check it. As a rough guide, this is the check of our binding constants. Against 553 binding constants that were measured, or follow from measured constants, ωB97M-V's values with 12 outer waters were 2.5 powers of ten off on average (50% of their mean size), with a mean error of +1.8.", "scatter": "Independent searches of one solute's outer waters scatter by about 6 kJ/mol, which here is a standard deviation of about 1.4 in the value.", "log₁₀ K of exchange": {"ωB97M-V": 14.0, "PBE0-D3(BJ)": 15.1, "r²SCAN-D4": 12.7, "CCSD(T)": 15.1}, "agreement": "The 4 methods agree in sign, and span 2.4, or 17% of ωB97M-V's value. They share the structures and the model of the water, whose errors aren't in that spread."}, {"model": "with no outer waters", "equation": "[NbO(OH)₄(H₂O)]⁻ + C₂H₂O₄ ⇌ [NbO(C₂O₄)(OH)₂(H₂O)]⁻ + 2 H₂O", "known_error": "We found too few measured constants of this sort to check it. As a rough guide, this is the check of our binding constants. Against 553 binding constants that were measured, or follow from measured constants, ωB97M-V's values with no outer waters were 9.3 powers of ten off on average (185% of their mean size), with a mean error of +9.3.", "log₁₀ K of exchange": {"ωB97M-V": 19.2, "PBE0-D3(BJ)": 19.5, "r²SCAN-D4": 18.6, "LC-ωPBE-D3(BJ)": 19.9, "CCSD(T)": 20.3}, "agreement": "The 5 methods agree in sign, and span 1.7, or 9% of ωB97M-V's value. They share the structures and the model of the water, whose errors aren't in that spread.", "in_another_continuum": {"ωB97M-V in C-PCM": 19.7}}], "free_energy's_parts_kJ_per_mol": {"ωB97M-V energy in a vacuum": -125.8, "ωB97M-V SMD solvation": 23.6, "B3LYP-D4 nuclear motion, with spin and symmetry": -7.2, "total with no outer waters": -109.4, "ωB97M-V change to the model with outer waters": 29.7, "total with 12 outer waters": -79.7}, "species": [{"species": "[NbO(OH)₄(H₂O)]⁻", "spin": "singlet", "coordination_number": 6, "shape": "distorted octahedral", "opposite_each_other": ["H₂O and O", "OH and OH", "OH and OH"], "bonds_to_the_centre": [{"donor": "O", "B3LYP-D4_lengths_Å": [1.757], "ωB97M-V_bond_orders": [1.69]}, {"donor": "OH", "B3LYP-D4_lengths_Å": [1.982, 1.998, 2.034, 2.035], "ωB97M-V_bond_orders": [0.77, 0.72, 0.63, 0.62]}, {"donor": "H₂O", "B3LYP-D4_lengths_Å": [2.583], "ωB97M-V_bond_orders": [0.13]}], "ωB97M-V_charges_e": {"Nb": 1.81, "OH, on average": -0.53, "O": -0.79, "H₂O": 0.08}, "most_positive_proton": {"on": "O", "ωB97M-V_charge_e": 0.42, "B3LYP-D4_bond_length_Å": 0.97}, "ωB97M-V_levels_eV": {"highest filled": -10.096, "lowest empty": 0.737}, "ωB97M-V_dipole_D": 12.19, "ωB97M-V_SMD_solvation_energy_kJ_per_mol": -361.4, "CCSD_T1_diagnostic": 0.0208, "B3LYP-D4_zero_point_energy_kJ_per_mol": 200.4, "symmetry_number": 4, "searched": {"relaxations by the learned potential": 528, "constitutions ranked by DFT": 22, "forms that DFT began to relax": 15}, "other_forms": [{"form": "[NbO(OH)₄]⁻", "spin": "singlet", "shape": "square pyramidal", "donors": {"OH": 4, "O": 1}, "free_energy_above_it_with_no_outer_waters_kJ_per_mol": {"ωB97M-V": -2.8, "PBE0-D3(BJ)": -9.1, "r²SCAN-D4": -3.4, "LC-ωPBE-D3(BJ)": -6.7}}, {"form": "[NbO₂(OH)₂]⁻", "spin": "singlet", "shape": "tetrahedral", "donors": {"OH": 2, "O": 2}, "free_energy_above_it_with_no_outer_waters_kJ_per_mol": {"ωB97M-V": 4.4, "PBE0-D3(BJ)": -7.9, "r²SCAN-D4": 5.9, "LC-ωPBE-D3(BJ)": -1.4}}], "forms_compared_with_outer_waters": {"about": "Each is from its own search, and as DFT left it. Their free energies are by ωB97M-V and the learned potential's vibrations, and are unsure by about 10 kJ/mol. ", "forms": [{"form": "[NbO(OH)₄(H₂O)]⁻", "spin": "singlet", "shape": "octahedral", "donors": {"OH": 4, "O": 1, "H₂O": 1}, "free_energy_kJ_per_mol": 0}, {"form": "[NbO(OH)₄]⁻", "spin": "singlet", "shape": "square pyramidal", "donors": {"OH": 4, "O": 1}, "free_energy_kJ_per_mol": 17}]}, "its_clusters_with_outer_waters": [{"hydrogen_bonds_given_to_the_outer_waters": 5, "hydrogen_bonds_taken_from_them": 8, "ωB97M-V_charge_on_them_e": -0.3, "B3LYP-D4_bonds_to_the_centre_Å": {"O": [1.755], "OH": [1.977, 2.021, 2.044, 2.047], "H₂O": [2.464]}, "ωB97M-V_chemical_potential_less_that_with_no_outer_waters_kJ_per_mol": -13.6}, {"hydrogen_bonds_given_to_the_outer_waters": 6, "hydrogen_bonds_taken_from_them": 8, "ωB97M-V_charge_on_them_e": -0.29, "B3LYP-D4_bonds_to_the_centre_Å": {"O": [1.791], "OH": [1.939, 2.004, 2.015, 2.067], "H₂O": [2.42]}, "ωB97M-V_chemical_potential_less_that_with_no_outer_waters_kJ_per_mol": -12.9}]}, {"species": "C₂H₂O₄", "spin": "singlet", "the_ligands'_movable_protons_are_on": {"carboxyl O": 2}, "most_positive_proton": {"on": "O", "ωB97M-V_charge_e": 0.444, "B3LYP-D4_bond_length_Å": 0.978}, "ωB97M-V_most_negative_donor's_charge_e": -0.55, "ωB97M-V_levels_eV": {"highest filled": -10.83, "lowest empty": 0.26}, "ωB97M-V_dipole_D": 4.28, "ωB97M-V_SMD_solvation_energy_kJ_per_mol": -45.9, "CCSD_T1_diagnostic": 0.0162, "B3LYP-D4_zero_point_energy_kJ_per_mol": 126.8, "symmetry_number": 1, "searched": {"relaxations by the learned potential": 176, "constitutions ranked by DFT": 1, "forms that DFT began to relax": 4}, "its_clusters_with_outer_waters": [{"hydrogen_bonds_given_to_the_outer_waters": 2, "hydrogen_bonds_taken_from_them": 3, "ωB97M-V_charge_on_them_e": 0.19, "ωB97M-V_chemical_potential_less_that_with_no_outer_waters_kJ_per_mol": -1.9}, {"hydrogen_bonds_given_to_the_outer_waters": 2, "hydrogen_bonds_taken_from_them": 2, "ωB97M-V_charge_on_them_e": 0.16, "ωB97M-V_chemical_potential_less_that_with_no_outer_waters_kJ_per_mol": -6.9}, {"hydrogen_bonds_given_to_the_outer_waters": 2, "hydrogen_bonds_taken_from_them": 4, "ωB97M-V_charge_on_them_e": 0.23, "ωB97M-V_chemical_potential_less_that_with_no_outer_waters_kJ_per_mol": -8.8}]}, {"species": "[NbO(C₂O₄)(OH)₂(H₂O)]⁻", "spin": "singlet", "coordination_number": 6, "shape": "distorted octahedral", "opposite_each_other": ["H₂O and O", "OH and carboxyl O of C₂O₄", "OH and carboxyl O of C₂O₄"], "bonds_to_the_centre": [{"donor": "carboxyl O of C₂O₄", "B3LYP-D4_lengths_Å": [2.137, 2.145], "ωB97M-V_bond_orders": [0.43, 0.42]}, {"donor": "O", "B3LYP-D4_lengths_Å": [1.732], "ωB97M-V_bond_orders": [1.84]}, {"donor": "OH", "B3LYP-D4_lengths_Å": [1.947, 1.947], "ωB97M-V_bond_orders": [0.84, 0.83]}, {"donor": "H₂O", "B3LYP-D4_lengths_Å": [2.46], "ωB97M-V_bond_orders": [0.16]}], "ωB97M-V_charges_e": {"Nb": 1.81, "C₂O₄": -1.39, "H₂O": 0.11, "OH, on average": -0.43, "O": -0.68}, "most_positive_proton": {"on": "O", "ωB97M-V_charge_e": 0.43, "B3LYP-D4_bond_length_Å": 0.971}, "ωB97M-V_levels_eV": {"highest filled": -10.047, "lowest empty": 0.763}, "ωB97M-V_dipole_D": 13.06, "ωB97M-V_SMD_solvation_energy_kJ_per_mol": -322.2, "CCSD_T1_diagnostic": 0.0208, "B3LYP-D4_zero_point_energy_kJ_per_mol": 207.5, "symmetry_number": 1, "searched": {"relaxations by the learned potential": 440, "constitutions ranked by DFT": 49, "forms that DFT began to relax": 18}, "other_forms": [{"form": "[NbO(C₂O₄)(OH)₂]⁻", "spin": "singlet", "shape": "square pyramidal", "donors": {"carboxyl O of C₂O₄": 2, "O": 1, "OH": 2}, "free_energy_above_it_with_no_outer_waters_kJ_per_mol": {"ωB97M-V": 7.4, "PBE0-D3(BJ)": 0.9, "r²SCAN-D4": 8.2, "LC-ωPBE-D3(BJ)": 3.0}}], "B3LYP-D4_harmonic_wavenumbers_cm⁻¹": "61 68 99 110 140 148 164 194 199 225 234 246 261 285 316 341 346 358 489 496 534 559 588 593 634 670 781 854 905 933 1289 1398 1575 1702 1722 3756 3789 3796 3834", "B3LYP-D4_atoms_Å": "Nb 0.000 0.000 0.000; O -0.642 -1.490 1.391; C -1.363 -2.492 1.016; O -1.783 -3.390 1.736; C -1.670 -2.464 -0.513; O -1.147 -1.441 -1.100; O -2.337 -3.342 -1.047; O -2.312 0.724 0.427; O -0.171 1.182 -1.537; O 1.610 -0.581 -0.263; O 0.211 1.231 1.494; H -2.952 0.522 -0.274; H -1.034 1.569 -1.755; H 1.081 1.331 1.911; H -2.422 1.671 0.610", "its_clusters_with_outer_waters": [{"hydrogen_bonds_given_to_the_outer_waters": 4, "hydrogen_bonds_taken_from_them": 7, "ωB97M-V_charge_on_them_e": -0.09, "B3LYP-D4_bonds_to_the_centre_Å": {"carboxyl O of C₂O₄": [2.139, 2.146], "O": [1.742], "OH": [1.947, 1.956], "H₂O": [2.351]}, "ωB97M-V_chemical_potential_less_that_with_no_outer_waters_kJ_per_mol": -7.5}], "the_first_cluster's_B3LYP-D4_atoms_Å": "Nb 0.000 0.000 0.000; O 0.190 -1.747 1.219; C -0.525 -2.788 0.981; O -0.611 -3.782 1.698; C -1.319 -2.678 -0.356; O -1.148 -1.547 -0.944; O -2.015 -3.608 -0.757; O -2.040 -0.028 1.168; O -0.841 1.378 -1.104; O 1.457 -0.220 -0.930; O 0.615 1.044 1.524; H -2.862 0.167 0.646; H -1.615 1.904 -0.780; H 1.562 1.372 1.539; H -2.159 0.402 2.051; O -4.221 0.704 -0.247; H -4.148 0.384 -1.177; H -3.875 1.620 -0.265; O -1.069 3.176 2.062; H -0.575 3.970 2.314; H -0.392 2.484 1.859; O 3.131 1.940 1.494; H 3.190 2.835 1.862; H 3.242 2.052 0.514; O 0.861 3.506 -1.660; H 0.246 2.757 -1.474; H 0.714 4.128 -0.930; O 0.176 -0.005 4.049; H 0.410 0.341 3.153; H 0.802 0.415 4.659; O 3.161 1.997 -1.237; H 2.703 1.130 -1.247; H 2.424 2.628 -1.419; O -3.974 -0.236 -2.848; H -3.121 0.123 -3.208; H -4.666 0.097 -3.440; O -1.572 0.748 -3.655; H -1.224 0.974 -2.757; H -1.004 0.028 -3.970; O -2.743 3.067 -0.090; H -2.779 3.904 -0.576; H -2.183 3.236 0.709; O -2.302 1.198 3.616; H -1.485 0.778 3.967; H -1.980 2.049 3.249; O 0.100 -2.823 4.347; H 0.143 -1.854 4.201; H -0.093 -3.196 3.464; O -3.739 -3.038 -2.928; H -3.835 -2.061 -2.909; H -3.120 -3.235 -2.193"}], "run_times": ["a search by a learned potential (OrbMol-v2, with a cheap continuum), with single points by B3LYP-D4 in C-PCM water in PySCF, 3 runs (3 to 13 atoms): 18 to 125 s each on 8 vCPUs (AMD EPYC).", "relaxation of the likeliest forms by B3LYP-D4 in C-PCM water, in PySCF, 4 runs (13 to 18 atoms): 279 to 695 s each on 8 vCPUs (AMD EPYC, Intel Xeon).", "a search by a learned potential (OrbMol-v2, with a cheap continuum), with single points and forces by B3LYP-D4 in C-PCM water in PySCF (16 atoms): 188 s on 8 vCPUs (Intel Xeon).", "a search by a learned potential (OrbMol-v2, with a cheap continuum and a closed-shell stand-in for the centre), with single points by B3LYP-D4 in C-PCM water in PySCF (13 atoms): 72 s on 8 vCPUs (Intel Xeon).", "a search by a learned potential (OrbMol-v2, with a cheap continuum and a closed-shell stand-in for the centre), with single points and forces by B3LYP-D4 in C-PCM water in PySCF (16 atoms): 119 s on 8 vCPUs (Intel Xeon).", "relaxation of the likeliest forms by B3LYP-D4 in C-PCM water, in PySCF, 3 runs (3 to 8 atoms): 17 to 87 s each on 4 vCPUs (AMD EPYC).", "vibrations by B3LYP-D4 in C-PCM water, in PySCF, 4 runs (3 to 10 atoms): 5 to 218 s each on 4 vCPUs (AMD EPYC).", "def2-TZVPD single points in PySCF, in four functionals in SMD water, and in ωB97M-V also in C-PCM and a vacuum, 16 runs (3 to 15 atoms): 11 to 651 s each on 4 vCPUs (AMD EPYC, Intel Xeon).", "vibrations by B3LYP-D4 in C-PCM water, in PySCF, 3 runs (12 to 15 atoms): 158 to 362 s each on 16 vCPUs (AMD EPYC).", "a search for forms with more bound waters by a learned potential (OrbMol-v2, with a cheap continuum), with single points by B3LYP-D4 in C-PCM water in PySCF, 2 runs (16 to 18 atoms): 55 to 57 s each on 8 vCPUs (AMD EPYC).", "a search of outer waters by a learned potential (OrbMol-v2, with a cheap continuum), 8 runs (44 to 51 atoms): 449 to 1,073 s each on 32 vCPUs (AMD EPYC, Intel Xeon).", "relaxation with outer waters by B3LYP-D4 in C-PCM water, in PySCF, 13 runs (44 to 51 atoms): 292 to 1,947 s each on 16 vCPUs (AMD EPYC, Intel Xeon).", "a search of outer waters by a learned potential (OrbMol-v2, with a cheap continuum), with a closed-shell stand-in for the centre, 5 runs (46 to 51 atoms): 646 to 1,440 s each on 32 vCPUs (AMD EPYC, Intel Xeon).", "def2-TZVPD single points in PySCF, in three functionals in SMD water, 7 runs (44 to 49 atoms): 649 to 997 s each on 16 vCPUs (AMD EPYC, Intel Xeon).", "vibrations with outer waters by B3LYP-D4 in C-PCM water, in PySCF, 9 runs (44 to 51 atoms): 1,257 to 3,049 s each on 32 vCPUs (AMD EPYC, Intel Xeon).", "a search by a learned potential (OrbMol-v2, with a cheap continuum), with single points and forces by B3LYP-D4 in C-PCM water in PySCF (21 atoms): 594 s on 16 vCPUs (AMD EPYC).", "a search by a learned potential (OrbMol-v2, with a cheap continuum and a closed-shell stand-in for the centre), with single points and forces by B3LYP-D4 in C-PCM water in PySCF (21 atoms): 363 s on 16 vCPUs (AMD EPYC).", "def2-TZVPD single points in PySCF, in three functionals in SMD water (51 atoms): 939 s on 32 vCPUs (AMD EPYC)."]}